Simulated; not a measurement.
{"formula": "HgZnSe2", "space_group": "Pna2_1", "property": "point defect", "of": {"defect": "Zn vacancy"}, "method": {"name": "HSE06 supercell at one k-point, with the atoms held where r²SCAN+rVV10 left them after a search in PBEsol, and corrected for its size", "program": "VASP 6.6.1, with our DFT code for the band gap and the permittivities, and pydefect 0.10.1 for the correction", "known_error": "This sort of defect wasn't checked systematically, but donors' levels deeper than 0.1 eV were 0.3 eV from measured ones on average, and anion vacancies' 0.5 eV; it binds localised holes less deeply than our study in r²SCAN, by up to 2 eV in the widest gaps."}, "notes": ["Charges from +4 to −2 were calculated, in a supercell of 48 atoms whose images lie 9.9 Å apart. There, at one mean-value k-point, away from Γ, VASP relaxed 38 defect structures with PBEsol, and then, with r²SCAN+rVV10, the best at each charge that the defect held. A relaxation stops, often at its first step in the second functional, once it is predicted to gain under 4 meV more in the first or 8 meV in the second, and that gain is counted. One that runs out of steps may have up to 50 meV left. The size correction (after Kumagai and Oba) uses a static permittivity of 13.9 to 15.2 by axis.", "Only the nearest neighbours are listed, so longer bonds may be left out.", "The remaining notes are on the crystal's structure and ground state.", "Without spin–orbit coupling, a narrow gap in r²SCAN+rVV10 of a compound of Sb, Te, Hg or Tl can be too wide as well as too narrow."], "caution": "Some of these results are doubtful; see the notes after them.", "structure": {"cell": {"a": 7.162, "b": 8.323, "c": 6.83}, "sites": [["Hg", "4a", 0.0875, 0.1241, 0], ["Zn", "4a", 0.0788, 0.6255, 0.0027], ["Se", "4a", 0.0678, 0.6113, 0.6452], ["Se", "4a", 0.0963, 0.1387, 0.6113]], "relaxed_in": "r²SCAN+rVV10", "starting_structure": "a calculated one from the Alexandria database"}, "values": {"host_band_gap_eV": 1.07, "stable_charges": [2, 0, -2], "transition_levels": [{"charges": "+2/0", "above_valence_band_eV": 0.29, "below_conduction_band_eV": 0.78}, {"charges": "0/-2", "above_valence_band_eV": 0.62, "below_conduction_band_eV": 0.45}]}, "ground_state": {"method": "r²SCAN+rVV10", "program": "our DFT code", "energy_above_hull_meV_per_atom": 20, "magnetic_order": "none"}, "notes_on_the_results": {"notes": ["VASP then ran HSE06 on seven of the defect's structures and on the perfect cell, with the atoms held. Those are the states that were stable in r²SCAN or might become so, and the hybrid hasn't tested any other charge. The valence-band top is the perfect cell's highest level, moved by r²SCAN's step from its k-point to the true top, and the gap of 1.1 eV is HSE06's by our DFT code. These values leave out spin–orbit coupling, which narrows the ground state's gap by 0.10 eV.", "As the Fermi level rises through the gap, the defect's charge goes from +2 to 0, then −2. (+2/0) lies 0.29 eV above the valence-band top and 0.78 eV below the conduction-band bottom. It takes more than one electron at once (negative U), and there the charge +1 lies 0.47 eV higher. (0/−2) lies 0.62 eV above the valence-band top and 0.45 eV below the conduction-band bottom. It takes more than one electron at once (negative U), and there the charge −1 lies 0.19 eV higher.", "Counting from the valence-band top, the study from r²SCAN+rVV10's energies, in the same gap, has (+2/0) at 0.17 eV; (0/−1) at 0.45 eV; (−1/−2) at 0.46 eV. That study's energy at a charge of −1 isn't plain r²SCAN's, whose self-interaction tends to spread a carrier. The trapped hole's energy is taken from its orbital, as calculated in the same structure without that carrier.", "At a charge of −2, its 4 nearest Se (at first 2.44 Å away) move about 0.2 Å inwards. At a charge of 0, its 4 nearest Se (at first 2.44 Å away) move by 0.2 to 0.5 Å inwards, and two Se have formed a bond of 2.41 Å. At a charge of +2, one Se atom nearby moves 1.9 Å towards the site, and then has 2 Se at 2.38 Å.", "With self-interaction taken out, the study in r²SCAN traps a hole 0.46 eV from the valence-band top, at a charge of −1. Methods can differ by half an eV or more on such a carrier, even on one structure.", "At a charge of 0 or above, the vacancy's holes can bond the anions around it in many ways. So further starting structures brought those anions together, or moved one towards the empty site. The most promising new structures, if any, were also relaxed in r²SCAN+rVV10, and count where it finds them clearly lower. A still lower one isn't ruled out. That near the valence-band top, and at so high a charge, (+2/0) may not lie in the gap at all, given the error of the correction for the cell's size.", "Another form of this crystal is 3 meV per atom lower, so this one may be unstable to a distortion that this supercell can't hold."]}, "run_times": {"this_property": ["Our DFT code, r²SCAN single point, 2 runs (16 atoms): 31 s (36 k-points) and 46 s (96 k-points) on 4 vCPUs (AMD EPYC).", "Our DFT code, r²SCAN single point with band energies (16 atoms, 72 k-points, bands at 93 k-points): 37 s on 16 vCPUs (AMD EPYC).", "Our DFT code, r²SCAN single point with band energies, 2 runs (16 atoms, bands at 4 k-points): 30 s (54 k-points) and 61 s (72 k-points) on 4 vCPUs (AMD EPYC).", "Our DFT code, HSE06 single point (16 atoms, 54 k-points): 2.6 min on 32 vCPUs (AMD EPYC).", "Our DFT code, r²SCAN DFPT Γ-point phonons, permittivity and Born charges with their ground state (16 atoms, 96 k-points, further k-points of its own for the field's response): 5.2 min on 16 vCPUs (AMD EPYC).", "pydefect, finite-size charge corrections, 44 runs: 2 to 4 s each on 4 vCPUs, summing to 1.7 min.", "Its runs, timed or not, include those on the perfect crystal, and the semilocal search for the defect's structures."]}}